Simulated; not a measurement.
{"formula": "Cu2CdSnS4", "space_group": "I-42m", "property": "self-trapping of a carrier as a small polaron", "of": {"carrier": "hole"}, "method": {"name": "r²SCAN supercell at one k-point, searched from several distortions in PBEsol, with the carrier's self-interaction avoided by taking its energy from an orbital of the distorted, neutral cell and its forces from a run with a twentieth of it", "program": "VASP 6.6.1, with our DFT code for the permittivities", "known_error": "In 34 cases in oxides and halides, of which only three were free holes, it agreed with measurement on whether a carrier traps itself."}, "notes": ["A starting distortion around a single atom was calculated for Cu and S, and for no other element.", "The values leave out spin–orbit coupling.", "The remaining notes are on the crystal's structure and ground state.", "r²SCAN puts Cu's and Ag's filled d levels too high, so such a compound's gap is typically 0.6 to 1.1 eV too narrow, and can close."], "values": {"trapping_energy_eV": 0.0}, "structure": {"cell": {"a": 5.582, "c": 10.882}, "sites": [["Cu", "4d", 0, 0.5, 0.25], ["Cd", "2a", 0, 0, 0], ["Sn", "2b", 0, 0, 0.5], ["S", "8i", 0.2416, 0.2416, 0.3603]], "relaxed_in": "r²SCAN", "starting_structure": "a calculated one from the Materials Project"}, "ground_state": {"method": "r²SCAN", "program": "our DFT code", "energy_above_hull_meV_per_atom": 6, "magnetic_order": "none"}, "notes_on_the_results": {"notes": ["The supercell has 48 atoms, and its images lie 10.4 Å apart. In that cell, at one mean-value k-point, away from Γ, VASP relaxed five starting distortions with PBEsol, in which none bound the hole, and then the likeliest of them with r²SCAN. In r²SCAN, at that k-point, the undistorted cell's highest filled orbital is 67% on Cu and 30% on S, counting only what lies within spheres about the atoms.", "No self-trapped hole was found. From the likeliest starting structure it spread too far to count as localised in both functionals, even when the forces that it exerts on the atoms were artificially increased. So the trapping energy is given as 0. A large polaron, wider than the cell, isn't ruled out."]}, "run_times": {"this_property": ["Our DFT code, r²SCAN DFPT permittivity and Born charges with their ground state (8 atoms, 75 k-points): 9.0 min on 4 vCPUs (AMD EPYC).", "Our DFT code, r²SCAN DFPT Γ-point phonons with their ground state (8 atoms, 75 k-points): 8.0 min on 16 vCPUs (AMD EPYC)."]}}